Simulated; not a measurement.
{"formula": "PbZnO3", "space_group": "R3c", "property": "Raman spectrum", "method": {"name": "harmonic modes at Γ, from force constants, Born charges and Raman tensors by perturbation theory in r²SCAN, with Placzek's formula for a powder's areas at 532 nm and 300 K, off resonance", "program": "The DFT code, with our own scripts for the modes, their symmetries and their areas", "known_error": "In our tests on 40 insulators, half of 110 measured Raman lines were met within 1.4%, and nine in ten within 7%."}, "notes": ["Strongest means of largest area. Widths aren't calculated, and a narrow line may stand taller.", "Only a few kinds of bond are examined in naming a mode's motion, so it may also stretch others.", "Polar modes are given at their transverse frequencies, with only the Raman area that is scattered within about 15 cm⁻¹ of those. Their longitudinal and oblique waves scatter at other frequencies, and are left out of the lines, the total and the shares.", "The vibrations are calculated without spin–orbit coupling, which can shift them with such heavy atoms.", "Stability away from Γ wasn't calculated.", "The remaining notes are on the crystal's structure and ground state.", "The gap of an oxide of Zn, Cd, In or tetravalent Sn in r²SCAN is often half the real one."], "caution": "Some of these results are doubtful; see the notes after them.", "structure": {"cell": {"a": 5.429, "c": 14.352}, "sites": [["Pb", "6a", 0, 0, 0], ["Zn", "6a", 0, 0, 0.218], ["O", "18b", 0.042, 0.3595, 0.2749]], "relaxed_in": "r²SCAN", "starting_structure": "a calculated one from the Materials Project"}, "values": {"lines_allowed_by_symmetry": 13, "strongest_line_cm-1": null, "strongest_line_percent_of_area": null, "strongest_line_efficiency_1e-9_per_cm_per_sr": null, "total_efficiency_1e-9_per_cm_per_sr": null, "lines": [{"frequency_cm-1": 133, "symmetry": "E", "area_percent_of_strongest": null, "kinetic_energy_and_motion": "Pb 60%, Zn 29%"}, {"frequency_cm-1": 141, "symmetry": "A1", "area_percent_of_strongest": null, "kinetic_energy_and_motion": "Zn 75%, Pb 24%"}, {"frequency_cm-1": 156, "symmetry": "E", "area_percent_of_strongest": null, "kinetic_energy_and_motion": "Zn 51%, O 25%, Pb 24%"}, {"frequency_cm-1": 182, "symmetry": "E", "area_percent_of_strongest": null, "kinetic_energy_and_motion": "Zn 55%, Pb 35%"}, {"frequency_cm-1": 201, "symmetry": "A1", "area_percent_of_strongest": null, "kinetic_energy_and_motion": "O 87%; stretches Zn–O"}, {"frequency_cm-1": 239, "symmetry": "E", "area_percent_of_strongest": null, "kinetic_energy_and_motion": "O 72%, Zn 22%"}, {"frequency_cm-1": 285, "symmetry": "E", "area_percent_of_strongest": null, "kinetic_energy_and_motion": "O 89%"}, {"frequency_cm-1": 336, "symmetry": "E", "area_percent_of_strongest": null, "kinetic_energy_and_motion": "O 88%; stretches Zn–O and Pb–O"}, {"frequency_cm-1": 386, "symmetry": "E", "area_percent_of_strongest": null, "kinetic_energy_and_motion": "O 94%; stretches Pb–O and Zn–O"}, {"frequency_cm-1": 431, "symmetry": "A1", "area_percent_of_strongest": null, "kinetic_energy_and_motion": "O 99%; stretches Zn–O"}, {"frequency_cm-1": 457, "symmetry": "E", "area_percent_of_strongest": null, "kinetic_energy_and_motion": "O 97%; stretches Pb–O and Zn–O"}, {"frequency_cm-1": 490, "symmetry": "A1", "area_percent_of_strongest": null, "kinetic_energy_and_motion": "O 98%; stretches Pb–O"}, {"frequency_cm-1": 563, "symmetry": "E", "area_percent_of_strongest": null, "kinetic_energy_and_motion": "O 98%; stretches Pb–O"}], "optical_modes_by_where_symmetry_allows_them": {"Raman and infrared": "4A1 + 9E", "neither Raman nor infrared": "5A2"}, "mean_electronic_permittivity": null}, "ground_state": {"method": "r²SCAN", "program": "dft", "energy_above_hull_meV_per_atom": 12, "magnetic_order": "none"}, "notes_on_the_results": {"notes": ["In r²SCAN the crystal has almost no gap, so any laser would be in resonance.", "In r²SCAN the least direct gap is only 0.22 eV, under our limit of 0.3 eV, below which the response to a field may not be converged.", "In r²SCAN the least direct gap is only 0.22 eV, under our limit of 0.7 eV, below which a response of third order depends strongly on the gap, and may not be converged. So the lines' areas, the permittivity and any longitudinal frequency are unsettled, and nothing that rests on them counts as a value.", "By the unsettled areas, the line of largest area, at 431 cm⁻¹ and of symmetry A1, has an efficiency of 2869 × 10⁻⁹ per cm and steradian, and 49% of the area of all the transverse lines. Together, they have 5802 × 10⁻⁹ per cm and steradian.", "In the vibration at 431 cm⁻¹, with the largest move of an atom taken as 0.1 Å, the first-order changes of length include −0.06 to +0.10 Å for Zn–O (2.02 to 2.26 Å long, and changing most at 2.02) and −0.04 Å for Pb–O (2.14 to 2.25 Å long).", "With a least direct gap of only 0.22 eV in r²SCAN, the Raman strengths are rough, and in our test a gap of 1.2 eV gave ZnO the wrong strongest line. They grow fast as a gap narrows, so any error in the gap shows in them, and a laser of 2.33 eV that is near the real gap, or above it, gives other strengths, by resonance."]}, "run_times": {"this_property": ["r²SCAN DFPT Γ-point phonons with their ground state (10 atoms, 7×7×7 k-mesh): 31 s on 16 vCPUs (AMD EPYC).", "r²SCAN DFPT Γ-point phonons, permittivity and Born charges with their ground state (10 atoms, 7×7×7 k-mesh, further k-points of its own for the field's response): 53 s on 16 vCPUs (AMD EPYC).", "r²SCAN DFPT Raman tensors and χ⁽²⁾ with their ground state (10 atoms, 5×5×5 k-mesh, 8×8×8 k-mesh for the density and further k-points of its own for the field's response): 6.0 min on 16 vCPUs (AMD EPYC).", "Together these used 2.0 vCPU-hours."]}}